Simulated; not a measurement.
{"formula": "Cs2GeTeS2", "space_group": "C2/m", "property": "spin–orbit splittings at the band edges", "method": {"name": "r²SCAN with spin–orbit coupling", "program": "dft", "known_error": "In our tests on 11 semiconductors with no atom heavier than tellurium, r²SCAN's split-off energies were typically 5% under the measured ones (in Carrier and Wei, arXiv:cond-mat/0403409), while its gaps are usually too narrow, and its spin splittings have had only one test against measurement (Sakano et al., arXiv:1205.3005)."}, "notes": ["The bands, and so the gap, were made self-consistent with spin–orbit coupling, with no atom moved.", "The crystal has an inversion, which with time reversal keeps every level twofold, so no band's spins are split.", "Coordinates of k are in the reciprocal axes of the conventional cell.", "The remaining notes are on the crystal's structure and ground state.", "The gap in r²SCAN+rVV10 is typically 20 to 30% too narrow, by our tests."], "structure": {"cell": {"a": 14.049, "b": 7.428, "c": 10.291, "beta": 124.83}, "sites": [["Cs", "4i", 0.0694, 0, 0.3542], ["Cs", "4i", 0.267, 0, 0.1474], ["Ge", "4i", 0.3872, 0, 0.8229], ["Te", "4i", 0.4034, 0, 0.591], ["S", "4g", 0, 0.2736, 0], ["S", "4i", 0.2157, 0, 0.7732]], "relaxed_in": "r²SCAN+rVV10", "starting_structure": "a calculated one, made by putting other elements into a structure from the Materials Project or the Crystallography Open Database and relaxing it with the learned potential PET-OMat"}, "values": {"r²SCAN_gap_without_the_coupling_eV": 1.94, "r²SCAN_gap_with_the_coupling_eV": 1.88, "valence_top_at": "zone-boundary point k = (1, 0, 0)", "conduction_bottom_at": "zone-boundary point k = (1, 0, −0.5)", "valence_spin_splitting_meV": 0, "valence_spin_splitting_coefficient_α_eV_Å": 0, "conduction_spin_splitting_meV": 0, "conduction_spin_splitting_coefficient_α_eV_Å": 0}, "ground_state": {"method": "r²SCAN+rVV10", "program": "dft", "energy_above_hull_meV_per_atom": 10, "magnetic_order": "none"}, "notes_on_the_results": {"notes": ["Without the coupling, the valence edge at the zone-boundary point k = (1, 0, 0) has three levels within 478 meV. With it, the second pair of levels there lies 333 meV lower than the first, and the third 617 meV lower. The closest fit to one threefold level has a split-off energy of 328 meV. That doesn't count as a value, since levels so far apart may be unrelated, and fit by chance.", "Without the coupling, the conduction edge isn't a threefold level that lies clear of the other bands, so it gets no split-off energy."]}, "run_times": {"this_property": ["r²SCAN single point, 2 runs (12 atoms): 17 s (3×3×3 k-mesh) and 42 s (100 k-points) on 4 vCPUs (Intel Xeon).", "r²SCAN single point with band energies (12 atoms, 3×3×3 k-mesh, bands at 67 k-points): 23 s on 16 vCPUs (Intel Xeon).", "r²SCAN single point with band energies (12 atoms, 3×3×3 k-mesh, bands at 32 k-points): 33 s on 4 vCPUs (Intel Xeon).", "r²SCAN+SOC single point with band energies (12 atoms, 3×3×3 k-mesh, with a search for the band edges over many further k-points): 25 s on 16 vCPUs (Intel Xeon).", "Together these used 19 vCPU-minutes."]}}